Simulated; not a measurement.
{"formula": "CaPd4In", "space_group": "F-43m", "property": "optical response and colour of a metal", "method": {"name": "r²SCAN", "program": "dft", "known_error": "In our tests on 21 metals, its reflectance near 633 nm missed the measured one by 4 percentage points in the median, but by 19 to 28 in copper, TiN and AuAl₂, and in an earlier test by 38 in VN."}, "notes": ["The spectrum is that of independent particles, without local fields or spin–orbit coupling. The free electrons' damping isn't calculated, but taken as 0.1 eV. The transitions between bands are smeared by 0.1 eV, and their lifetimes, which would smooth peaks and dips, are left out.", "A reflectance is a flat surface's at normal incidence, and the colour is that of its mirror reflection in daylight. They and ε are means over polarisations. The film is free-standing and has that mean ε, and the sunlight is AM1.5G. The sphere is far smaller than the wavelength, and a value for a range is a mean over photon energy. The dip is the lowest clear local minimum from 390 to 750 nm, and its place is only rough.", "The lowest plasmon is taken as the first energy at which ε₁ rises through zero with an ε₂ under 2, or under 5 if that zero is sharp. The strongest peak of energy loss can lie far higher. Over 8 eV ε₁ often grazes zero, so the plasmon can be many eV wide, and another zero could have counted. Its energy hasn't been tested against measurement."], "values": {"unscreened_plasma_energy_of_free_electrons_eV": 4.21, "lowest_plasmon_eV": 8.74, "interband_onset_eV": null, "reflectance_percent": {"450 nm": 63, "550 nm": 66, "633 nm": 63, "650 nm": 65}, "permittivity_at_633_nm": {"ε1": -8.2, "ε2": 19}, "dip_in_reflectance": {"wavelength_nm": 610, "reflectance_percent": 61}, "interband_ε2": {"0.5 eV": 23, "0.75 eV": 69, "1 eV": 48, "1.25 eV": 39, "1.5 eV": 32, "2 eV": 19, "3 eV": 8.4, "5 eV": 7.0}, "plasmonic_quality_−ε1/ε2_at_633_nm": 0.42, "colour_CIELAB": {"L*": 84, "a*": -3, "b*": 2, "C*": 4}, "sunlight_absorbed_by_an_opaque_piece_percent": 35, "daylight_through_a_10_nm_film_percent": 22, "absorption_of_a_small_sphere_in_water_um2_per_um3": {"400 to 700 nm": 19, "700 to 1350 nm": 4.0}, "mean_interband_ε2_from_800_to_2500_nm": 45}, "structure": {"cell": {"a": 7.564}, "sites": [["Ca", "4a", 0, 0, 0], ["Pd", "16e", 0.6245, 0.6245, 0.6245], ["In", "4c", 0.25, 0.25, 0.25]], "relaxed_in": "r²SCAN", "starting_structure": "a calculated one from the Alexandria database"}, "ground_state": {"method": "r²SCAN", "program": "dft", "energy_above_hull_meV_per_atom": 75, "magnetic_order": "none"}, "notes_on_the_results": {"notes": ["The mean ε₁ first rises through zero at 0.55 eV, but with an ε₂ of 35 that is too damped to count as a plasmon. The lowest zero that is sharp, or has little loss, is the plasmon at 8.74 eV.", "Up to 8 eV, the mean ε₂ of the transitions between bands has a local peak of 70 at 0.8 eV. It is already over 1 at 0.3 eV, the lowest energy that is looked at, so no onset is given. A clear window, in which it stays under 1 just above the plasmon, is looked for only where the plasmon lies under 5 eV.", "The absorption of a small sphere of it in water has no strong, clear peak between 0.5 and 5 eV, but rises to 65 μm² per μm³ by 5 eV. The sphere's plasmon needs ε₁ near −3.5 and a small ε₂."]}, "run_times": {"this_property": ["r²SCAN single point with independent-particle optics (6 atoms, 8×8×8 k-mesh, 107 bands, k·p interpolation between the k-points): 37 s on 4 vCPUs (AMD EPYC)."]}}